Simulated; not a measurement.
{"formula": "Ba2AlTaS6", "space_group": "R-3m", "property": "electric field gradients and quadrupole couplings", "method": {"name": "r²SCAN", "program": "dft", "known_error": "In our tests on 74 crystals, 83 quadrupole couplings of various elements lay typically 10% from the measured ones, and within 25% four times in five, though small ones can be far off."}, "notes": ["The gradients are for atoms at rest. Vzz is the tensor's principal value of largest size. A coupling is the size of eQVzz/h, for the isotope's tabulated quadrupole moment Q (Stone, IAEA, INDC(NDS)-0833, 2021). A site's number counts its element's sites in the structure's order.", "Spin–orbit coupling is left out, which can move the gradients at and beside Ta. In our tests it moved some heavy elements' by next to nothing, and Bi's in Bi₂Se₃ by over half."], "structure": {"cell": {"a": 6.841, "c": 34.133}, "sites": [["Ba", "6c", 0, 0, 0.1237], ["Ba", "6c", 0, 0, 0.2923], ["Al", "3a", 0, 0, 0], ["Al", "3b", 0, 0, 0.5], ["Ta", "6c", 0, 0, 0.414], ["S", "18h", 0.163, 0.837, 0.4579], ["S", "18h", 0.1642, 0.8358, 0.0405]], "relaxed_in": "r²SCAN", "starting_structure": "a calculated one from the Alexandria database"}, "values": {"sites": {"Ba1": {"Vzz_1e21_V_per_m2": 3.45, "asymmetry": 0.0, "isotope": "137Ba", "quadrupole_coupling_size_MHz": 19.7, "highest_NQR_line_MHz": 9.84}, "Ba2": {"Vzz_1e21_V_per_m2": 1.88, "asymmetry": 0.0, "isotope": "137Ba", "quadrupole_coupling_size_MHz": 10.8, "highest_NQR_line_MHz": 5.38}, "Al1": {"Vzz_1e21_V_per_m2": 0.033, "asymmetry": 0.0, "Vzz_axis": "along c", "isotope": "27Al", "quadrupole_coupling_size_MHz": 0.117, "highest_NQR_line_MHz": 0.035}, "Al2": {"Vzz_1e21_V_per_m2": -0.49, "asymmetry": 0.0, "Vzz_axis": "along c", "isotope": "27Al", "quadrupole_coupling_size_MHz": 1.74, "highest_NQR_line_MHz": 0.523}, "Ta": {"Vzz_1e21_V_per_m2": -2.61, "asymmetry": 0.0, "isotope": "181Ta", "quadrupole_coupling_size_MHz": 200, "highest_NQR_line_MHz": 42.9}, "S1": {"Vzz_1e21_V_per_m2": -4.36, "asymmetry": 0.41, "isotope": "33S", "quadrupole_coupling_size_MHz": 7.31, "highest_NQR_line_MHz": 3.76}, "S2": {"Vzz_1e21_V_per_m2": 4.85, "asymmetry": 0.0, "isotope": "33S", "quadrupole_coupling_size_MHz": 8.13, "highest_NQR_line_MHz": 4.07}}}, "ground_state": {"method": "r²SCAN", "program": "dft", "energy_above_hull_meV_per_atom": 88, "magnetic_order": "none"}, "notes_on_the_results": {"notes": ["By Löwdin's projections, Al1's p orbital along the axis of Vzz holds 0.58 electrons, and the two across it 0.58 each on average; Al2's p orbital along the axis of Vzz holds 0.62 electrons, and the two across it 0.58 each on average. These counts move charge from anions to cations, so they compare only between sites with like neighbours, and to about 0.03 electron. In our tests an imbalance of under 0.2 electron followed the gradient poorly.", "The remaining notes are on the crystal's structure and ground state.", "At its size, the gap in r²SCAN is typically 20 to 40% too narrow, by our tests, and can be under half the real one."]}, "run_times": {"this_property": ["r²SCAN single point with electric field gradients (20 atoms, 108 k-points): 17 s on 4 vCPUs (AMD EPYC).", "r²SCAN single point (20 atoms, 108 k-points): 23 s on 4 vCPUs (AMD EPYC).", "Together these used 2.7 vCPU-minutes."]}}